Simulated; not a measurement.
{"formula": "In2Si2O7", "space_group": "C2/m", "property": "Seebeck coefficient against doping and temperature", "of": {"carriers": "electrons"}, "method": {"name": "Boltzmann equation at a constant relaxation time, on r²SCAN's bands with spin–orbit coupling", "program": "The DFT code and BoltzTraP2 26.3.1", "known_error": "In our only tests with gaps over 1 eV in r²SCAN, on three oxides and TiCoSb, whose gaps reach 2.2 eV, it fell short of all 14 measured coefficients, typically by a third."}, "notes": ["BoltzTraP2 interpolated the bands from 327 k-points that symmetry leaves distinct, and misses further points near the edges by about 1 meV.", "Each mass is that of one parabolic band with as many electrons and the same conductivity or Seebeck coefficient.", "The values without an axis are for grains of all orientations side by side. In so low a symmetry the axes are the conductivity's principal ones, which are found anew at each doping and temperature.", "While one sign of carrier conducts, the coefficient depends on how the relaxation time changes with energy, and not on its length. The second set of values has scattering in proportion to the density of states, which in doped crystals missed measurements by more, nearly always falling short, and sometimes had the wrong sign.", "The highest power factor is sought among the dopings of 10¹⁷ to 10²¹ per cm³ that give the coefficient the carriers' own sign, and leave the Fermi level within 0.5 eV of the gap.", "Doping only moves the Fermi level in the static crystal's bands, which is crude at 10²¹ per cm³. Phonon drag and polarons are left out, and whether the crystal can be so doped or so heated isn't calculated.", "The remaining notes are on the crystal's structure and ground state.", "The gap in r²SCAN is typically 20 to 30% too narrow, by our tests."], "caution": "Some of these results are doubtful; see the notes after them.", "structure": {"cell": {"a": 6.65, "b": 8.634, "c": 4.711, "beta": 102.82}, "sites": [["In", "4g", 0, 0.3078, 0], ["Si", "4i", 0.2201, 0, 0.4101], ["O", "2c", 0, 0, 0.5], ["O", "4i", 0.3897, 0, 0.7171], ["O", "8j", 0.2349, 0.1558, 0.2186]], "relaxed_in": "r²SCAN", "starting_structure": "a measured one from the Crystallography Open Database"}, "values": {"net_doping_per_cm3": [1e+18, 1e+19, 1e+20, 1e+21], "seebeck_coefficient_microvolt_per_K": {"300 K": [-370, -183, -54, null], "600 K": [-460, -266, -102, null], "900 K": [-514, -318, -140, null]}, "seebeck_coefficient_with_scattering_by_density_of_states_microvolt_per_K": {"300 K": [-320, -142, -32, null], "600 K": [-410, -219, -67, null], "900 K": [-463, -268, -97, null]}, "seebeck_coefficient_by_axis_microvolt_per_K": {"best conducting": {"300 K": [-370, -183, -54, null], "600 K": [-460, -266, -102, null], "900 K": [-514, -318, -141, null]}, "second": {"300 K": [-370, -183, -54, null], "600 K": [-460, -266, -102, null], "900 K": [-514, -318, -140, null]}, "third": {"300 K": [-370, -182, -53, null], "600 K": [-460, -265, -101, null], "900 K": [-513, -317, -139, null]}}, "conductivity_over_relaxation_time_1e18_per_ohm_m_s": {"300 K": [0.072, 0.72, 6.7, null], "600 K": [0.07, 0.7, 6.6, null], "900 K": [0.068, 0.68, 6.5, null]}, "conductivity_over_relaxation_time_by_axis_1e18_per_ohm_m_s": {"best conducting": {"300 K": [0.076, 0.76, 7.1, null], "600 K": [0.074, 0.74, 7.0, null], "900 K": [0.072, 0.71, 6.9, null]}, "second": {"300 K": [0.075, 0.75, 7.0, null], "600 K": [0.073, 0.73, 6.9, null], "900 K": [0.071, 0.7, 6.8, null]}, "third": {"300 K": [0.066, 0.65, 6.1, null], "600 K": [0.063, 0.63, 6.0, null], "900 K": [0.061, 0.61, 5.8, null]}}, "fermi_level_above_the_conduction_band_bottom_eV": {"300 K": [-0.04, 0.03, 0.19, null], "600 K": [-0.15, -0.02, 0.18, null], "900 K": [-0.27, -0.08, 0.16, null]}, "conductivity_mass_in_electron_masses": {"300 K": [0.39, 0.39, 0.42, null], "600 K": [0.4, 0.4, 0.43, null], "900 K": [0.41, 0.42, 0.44, null]}, "seebeck_mass_in_electron_masses": {"300 K": [0.38, 0.38, 0.39, null], "600 K": [0.39, 0.39, 0.39, null], "900 K": [0.39, 0.39, 0.4, null]}, "highest_power_factor_over_relaxation_time_1e10_W_per_m_K2_s": {"300 K": 2.6, "600 K": 7.1, "900 K": 13}, "doping_at_that_power_factor_per_cm3": {"300 K": 2e+19, "600 K": 6e+19, "900 K": 1e+20}, "seebeck_coefficient_at_that_power_factor_microvolt_per_K": {"300 K": -129, "600 K": -131, "900 K": -135}, "gap_of_these_bands_eV": 3.63}, "ground_state": {"method": "r²SCAN", "program": "dft", "energy_above_hull_meV_per_atom": 0, "magnetic_order": "none"}, "notes_on_the_results": {"notes": ["The bands have a gap of 3.63 eV, against a gap of 3.63 eV without spin–orbit coupling.", "Within 0.3 eV of their bottom, the conduction bands have minima at Γ (one valley).", "A null Seebeck coefficient at one doping is where the Fermi level would lie over 0.5 eV beyond the gap, which wasn't calculated."]}, "run_times": {"this_property": ["r²SCAN+SOC single point with band energies, 3 runs (11 atoms, 80 k-points): from 18 s (bands at 88 k-points) to 1.9 min (bands at 225 k-points) on 16 vCPUs, summing to 2.6 min.", "BoltzTraP2, band interpolation and Boltzmann transport (11 atoms, 8 bands, 327 irreducible k-points): 11 s on 4 vCPUs (AMD EPYC).", "BoltzTraP2, band interpolation and search for valleys (11 atoms, 8 bands, 327 irreducible k-points): 7 s on 4 vCPUs (AMD EPYC).", "Together these used 43 vCPU-minutes."]}}